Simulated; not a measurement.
{"formula": "B8O", "space_group": "P2_1/m", "property": "Bader charges", "method": {"name": "r²SCAN, with Bader's analysis of the density", "program": "our DFT code", "known_error": "In our tests on over 100 crystals, our DFT code's and VASP's mean charges of an element differed by 0.01 e in the median, and by about 0.3 e at most, in perchlorates, where our DFT code's match a calculation with all the electrons."}, "notes": ["Sites are numbered by element in the order of the structure's list, and are given only where an element's atoms differ by 0.05 e or more.", "A Bader charge is not an oxidation state: in a salt it's usually smaller, and in an alloy it also counts how the atoms share the space.", "Our own script averages the atoms' charges, and gives any maximum of the density on a bond between two like atoms of a non-metal or metalloid to those atoms.", "The remaining notes are on the crystal's structure and ground state.", "The gap in r²SCAN is typically 20 to 30% too narrow, by our tests."], "values": {"mean_charges_e": {"B": 0.21, "O": -1.67}, "charges_of_unlike_sites_e": {"B1": -0.09, "B2": 0.39, "B3": 0.07, "B4": 0.14, "B5": 0.12, "B6": 0.11, "B7": 0.46, "B8": 0.43, "B9": 0.09, "B10": 0.12, "B11": -0.05, "B12": 0.41, "B13": 0.43, "B14": 0.45, "B15": 0.1, "B16": 0.12}, "mean_basin_volumes_Å3": {"B": 6.9, "O": 11.2}}, "structure": {"cell": {"a": 7.336, "b": 5.301, "c": 10.24, "beta": 92.39}, "sites": [["B", "2e", 0.0318, 0.25, 0.1989], ["B", "2e", 0.0452, 0.25, 0.6871], ["B", "2e", 0.2424, 0.25, 0.7965], ["B", "2e", 0.2439, 0.25, 0.9609], ["B", "2e", 0.2488, 0.25, 0.2963], ["B", "2e", 0.2492, 0.25, 0.4611], ["B", "2e", 0.4508, 0.25, 0.0633], ["B", "2e", 0.4498, 0.25, 0.5669], ["B", "4f", 0.0759, 0.0847, 0.0456], ["B", "4f", 0.0807, 0.0806, 0.5433], ["B", "4f", 0.1764, 0.5302, 0.6989], ["B", "4f", 0.1858, 0.5106, 0.1986], ["B", "4f", 0.3086, 0.5121, 0.0567], ["B", "4f", 0.3092, 0.5156, 0.5584], ["B", "4f", 0.4116, 0.0802, 0.7139], ["B", "4f", 0.4173, 0.0837, 0.2094], ["O", "2e", 0.6282, 0.25, 0.5032], ["O", "2e", 0.6314, 0.25, 0.0035], ["O", "2e", 0.8666, 0.25, 0.7429]], "relaxed_in": "r²SCAN", "starting_structure": "a calculated one from the Materials Project"}, "ground_state": {"method": "r²SCAN", "program": "our DFT code", "energy_above_hull_meV_per_atom": 20, "magnetic_order": "none"}, "run_times": {"this_property": ["Our DFT code, r²SCAN single point with Bader charges (54 atoms, 96 k-points): 62 s on 16 vCPUs (Intel Xeon)."]}}